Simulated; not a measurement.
{"formula": "Tl2CeBiSe4", "space_group": "P2/m", "property": "magnetic ordering temperature, exchange couplings and magnons", "method": {"name": "r²SCAN+rVV10 fit to collinear orders' energies, with a classical Monte Carlo", "program": "The DFT code and UppASD 6.0.2", "known_error": "Our tests had too few crystals with such spins to give its error."}, "notes": ["These values belong to the calculated collinear order, which may well not be the real one, and another order would have others.", "The couplings are from the energies of collinear orders, with the relaxed crystal held. 16 runs were made, in cells of up to 32 atoms. The k-meshes have 20 to 48 points.", "The Curie–Weiss temperature is much rougher than an ordering temperature, and can have the wrong sign where couplings compete.", "With the same couplings, quantum spins S would have mean-field and Curie–Weiss temperatures (S + 1)/S times as large as these classical ones.", "The remaining notes are on the crystal's structure and ground state.", "r²SCAN leaves the 4f electron of trivalent Ce at the Fermi level, which can make an insulator a metal. A partly filled 4f shell has several states in r²SCAN, and a calculation can end in one that is up to 0.1 eV per atom above the lowest.", "The ground state leaves out spin–orbit coupling, which may narrow or close its gap.", "Beside the open 4f shell of trivalent Ce, Eu or Yb, the gap in r²SCAN+rVV10 usually opens at the 4f levels, and was 4 to 8 times too narrow in our tests on five oxides.", "r²SCAN+rVV10 can choose the wrong magnetic order, or give one to a crystal that really has none."], "caution": "Some of these results are doubtful; see the notes after them.", "structure": {"cell": {"a": 7.432, "b": 4.292, "c": 7.986, "beta": 108.1}, "sites": [["Tl", "1a", 0, 0, 0], ["Tl", "1e", 0.5, 0.5, 0], ["Ce", "1f", 0, 0.5, 0.5], ["Bi", "1g", 0.5, 0, 0.5], ["Se", "2m", 0.2395, 0, 0.715], ["Se", "2n", 0.2626, 0.5, 0.2841]], "relaxed_in": "r²SCAN+rVV10", "starting_structure": "a calculated one from the Alexandria database"}, "values": {"curie_temperature_K": null}, "ground_state": {"method": "r²SCAN+rVV10", "program": "dft", "energy_above_hull_meV_per_atom": 4, "magnetic_order": "ferromagnetic", "kind_of_order_is_decided_in_this_method": false}, "notes_on_the_results": {"notes": ["The fit is too poor for any of the figures below to be given as a value. Such a misfit comes from couplings of more than two spins, from orbitals that are filled differently in different orders, or from longer couplings than could be fitted.", "They are fitted to E = −Σ J e·e over pairs of unit vectors, so a positive J favours parallel spins. There are 5 couplings, out to 8.6 Å, which take in those of longer bonds. Of the couplings, 4 are too small to tell from none, and taken as none. The fit misses the energies by 41 meV per spin, where those energies span 190 meV per spin. The spins are Ce 1.0 μB, by the orders' net moments. Spin–orbit coupling is left out, and the functional describes the f moments of Ce badly, so what follows may be far from the truth.", "The chief couplings in meV, each with the first atom's number of such neighbours: Ce–Ce −23.6 (4 at 8.58 Å).", "All of one atom's couplings add up to: Ce −94.4 meV.", "Cooled in UppASD, the model ends in a spiral or canted state, 94 meV per spin below this order. In that state the Ce–Ce pairs at 8.58 Å that are parallel in this order have a mean cosine of −1.00.", "In a classical Monte Carlo (UppASD) the cooled state orders at 171 K, against 365 K in mean field. That state isn't the collinear order that was calculated. In one direction its order has next to no stiffness, since its layers or chains are hardly coupled or since couplings cancel, and a lone layer or chain of such spins never quite orders. So the Monte Carlo's figure is only an estimate: the temperature at which the order spreads across the finite sample that was simulated, or across one of its layers. Whether and where the real crystal orders would depend on its anisotropy and on quantum fluctuations, which are left out. The Curie–Weiss temperature is −365 K for these classical spins.", "The remaining notes are on the crystal's structure and ground state.", "The magnetic order is undecided, since the lowest states are too close to rank with confidence."]}, "run_times": {"this_property": ["r²SCAN+rVV10 single point, 16 runs (spin-polarised): from 43 s (16 atoms, 40 k-points) to 7.4 min (32 atoms, 24 k-points) on 16 vCPUs, summing to 51 min.", "UppASD, classical Heisenberg Monte Carlo temperature scan with the model's ground state (1 spin and 2 couplings per cell, supercells of some thousands of spins): 45 s on 16 vCPUs (AMD EPYC).", "Together these used 14 vCPU-hours."]}}